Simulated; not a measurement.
{"formula": "Zr6C5", "space_group": "C2/m", "property": "electric field gradients and quadrupole couplings", "method": {"name": "r²SCAN", "program": "dft", "known_error": "In our tests on 74 crystals, 83 quadrupole couplings of various elements lay typically 10% from the measured ones, and within 25% four times in five, though small ones can be far off."}, "notes": ["The gradients are for atoms at rest. Vzz is the tensor's principal value of largest size. A coupling is the size of eQVzz/h, for the isotope's tabulated quadrupole moment Q (Stone, IAEA, INDC(NDS)-0833, 2021). A site's number counts its element's sites in the structure's order.", "At C1, C2 and C3, a coarser mesh of k-points may change the gradient by up to a quarter, or by 0.04 × 10²¹ V/m² where it is small."], "values": {"sites": {"Zr1": {"Vzz_1e21_V_per_m2": 7.38, "asymmetry": 0.12, "Vzz_axis": "towards a neighbouring C", "isotope": "91Zr", "quadrupole_coupling_size_MHz": 31.4, "highest_NQR_line_MHz": 9.4}, "Zr2": {"Vzz_1e21_V_per_m2": 7.92, "asymmetry": 0.07, "Vzz_axis": "towards a neighbouring C", "isotope": "91Zr", "quadrupole_coupling_size_MHz": 33.7, "highest_NQR_line_MHz": 10.1}, "C1": {"Vzz_1e21_V_per_m2": -1.03, "asymmetry": 0.54}, "C2": {"Vzz_1e21_V_per_m2": 0.65, "asymmetry": 0.49}, "C3": {"Vzz_1e21_V_per_m2": -0.34, "asymmetry": 0.27}}}, "structure": {"cell": {"a": 5.786, "b": 10.001, "c": 5.786, "beta": 109.57}, "sites": [["Zr", "4i", 0.2385, 0, 0.7621], ["Zr", "8j", 0.2404, 0.1742, 0.2459], ["C", "2a", 0, 0, 0], ["C", "4g", 0, 0.3314, 0], ["C", "4h", 0, 0.1667, 0.5]], "relaxed_in": "r²SCAN", "starting_structure": "a calculated one from the Alexandria database"}, "ground_state": {"method": "r²SCAN", "program": "dft", "energy_above_hull_meV_per_atom": 0, "magnetic_order": "none"}, "run_times": {"this_property": ["r²SCAN single point with electric field gradients, 2 runs (11 atoms): 8 s (576 k-points) and 13 s (11×11×11 k-mesh) on 16 vCPUs (AMD EPYC)."]}}